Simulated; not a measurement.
{"property": "adsorption energy", "adsorbate": "AlMe3", "adsorbate_name": "trimethylaluminium", "adsorbate_formula": "C3H9Al", "surface": "bare IrO₂(110)", "series": ["Adsorption of the methylaluminium chlorides on bare IrO₂(110), changing the number of Cl", "Adsorption of compounds of Al on bare IrO₂(110), changing the ligands", "Adsorption of the compounds MMe3 on bare IrO₂(110), changing the central atom M", "Adsorption of AlMe3 on the bare (110) faces of rutile oxides, changing the metal"], "definition": "The energy of the slab with one adsorbate, less those of the relaxed clean slab and the free adsorbate, so that a negative one means binding. It has no zero-point, thermal or spin–orbit term.", "method": "Plane-wave PAW DFT, with a dipole correction and Gaussian smearing of 0.2 eV, extrapolated to none. r²SCAN+rVV10 relaxed the slabs at a cutoff of 570 eV with a shifted 2×2 mesh, and their energies are single points with a Γ-centred 3×3 mesh. rev-vdW-DF2 and vdW-DF2 each relaxed the lowest structure and its references again, with no search of its own (so a looser form may be lower in it) and with the slab scaled to its own lattice, at 510 eV (570 for vdW-DF2). The free adsorbate is in a box, at Γ with 0.01 eV of smearing, relaxed from a conformer that the learned potential OrbMol chose. The DFT code's cutoffs are the middle of a smooth edge, and its single points have its search for lower electronic states. The slab's runs have no spin.", "slab": "The slab was cut from the bulk crystal, with 3 trilayers. The lowest is held at the bulk's places. Its cell has 72 O and 36 Ir, and one adsorbate on one side, which is 0.83 per nm².", "search": "The learned potential PET-MAD with D3 and another learned potential proposed poses from 240 starts and 48 further moves. DFT took a few steps in 14 trials, and went on to relax 8. The search was for the whole molecule, and didn't look for its reactions, whose products may lie much lower. Starts were put in contact, so a barrier may lie between the gas and a structure here.", "known_errors": "Against 5 measured energies of small molecules on RuO₂, IrO₂ and TiN, r²SCAN+rVV10 failed our check. It missed them by 0.47 eV on average (41% of their mean), mostly binding too strongly. The other methods' errors in the energies were 31% in rev-vdW-DF2, 17% in vdW-DF2 and 36% in RPBE. None of those adsorbates had Al. Against the RPA on its own structures, on Cu, Ru, Mo and TiN, r²SCAN+rVV10 bound molecules more strongly by 0.42 eV on average (44%, in 38 cases), and atoms and radicals by 0.45 eV (12%, in 17). rev-vdW-DF2 did so by 21% and 13%. In 70 random cases, two searches that were at least as thorough as this one differed by over 0.05 eV in five (by up to 1.2 eV, or about 50%), and in a sixth only one of them found a minimum with the molecule whole. So a lower structure is missed in a few per cent or more. In 25 cases, 1.3 to 2 times the area moved the energy by 0.02 eV on average (1%), and 0.19 at most. On ten metallic faces two more held layers moved CO's and O's energies by 0.06 eV on average (2%), and by 0.13 at most.", "notes": ["This thin slab shears by about 0.2 Å across its rows, which a thick one may not.", "The energies count from a single molecule, but its vapour can be largely dimers or larger clusters, from which it would bind less strongly."], "adsorption_energy_eV": {"r²SCAN+rVV10": -2.26, "rev-vdW-DF2": -1.94, "vdW-DF2": -1.34}, "agreement": "The 3 functionals agree on the sign. They span 0.92 eV, or 41% of r²SCAN+rVV10's value.", "the_same_from_half_of_Al2Me6_eV": {"r²SCAN+rVV10": -1.7, "rev-vdW-DF2": -1.5, "vdW-DF2": -1.12}, "lower_product_from_another_start": {"about": "So in r²SCAN+rVV10 the whole adsorbate is at best metastable. The barrier to this wasn't calculated and may be high, and other products may lie lower.", "binding": "It is split into CH3Al (bonded to the surface's Ir and O), CH3 (bonded to the surface's O) and CH3 (bonded to the surface's Ir). Within the adsorbate 2 Al–C bonds opened.", "energy_from_the_same_zero_eV": {"r²SCAN+rVV10": -5.66, "rev-vdW-DF2": -5.03, "vdW-DF2": -4.67}}, "log10_of_the_desorption_rate_per_s": {"about": "Only an estimate, which takes the binding energy for the barrier. Its prefactor of 1e16 per second is assumed, and could be off by two or three powers of ten. Each 0.1 eV of error in the energy is about another, and r²SCAN+rVV10 mostly binds too strongly, so the true rate is probably higher, and may lie outside the range. A reaction may come first.", "150 °C": {"r²SCAN+rVV10": -11, "range_over_the_functionals": [-11, 0]}, "300 °C": {"r²SCAN+rVV10": -4, "range_over_the_functionals": [-4, 4]}}, "in_r²SCAN+rVV10": {"geometry": {"about": "A bond here is a distance within 0.4 Å of the sum of two covalent radii, or 0.3 Å with H.", "binding": "2 of its H are each bonded to 1 Ir of the surface; 2 of its C are each bonded to 1 Ir of the surface.", "bonds_to_the_surface": {"adsorbate H (which had bonds to 1 C) to surface Ir (which had 5 O among its neighbours)": {"ang": [1.96, 1.96], "bond_index_ICOBI": [0.09, 0.09]}, "adsorbate C (which had bonds to 1 Al and 3 H) to surface Ir (which had 5 O among its neighbours)": {"ang": [2.41, 2.41], "bond_index_ICOBI": [0.26, 0.26]}}, "height_of_its_lowest_C_over_the_outermost_O_ang": 1.19, "its_most_changed_bonds_free_and_adsorbed_ang": {"C–H": [[1.092, 1.129], [1.095, 1.129], [1.095, 1.087], [1.095, 1.1]], "Al–C": [[1.953, 1.93], [1.953, 1.975], [1.953, 1.975]]}, "largest_move_in_the_slab_but_for_H_ang": {"O": 0.11}, "shortest_distance_to_its_periodic_images_ang": 7.63}, "parts_of_the_energy_eV": {"straining_the_slab": 0.2, "straining_the_adsorbate": 0.63, "joining_the_two_in_those_shapes": -3.09}, "rVV10's_term_within_the_whole_eV": -0.5, "bader_charges_e": {"net_on_the_adsorbate's_atoms": 0.42, "at_its_closest_bonds_before_and_after": {"adsorbate H (which had bonds to 1 C)": [-0.01, 0.06], "adsorbate C (which had bonds to 1 Al and 3 H)": [-0.75, -0.83], "surface Ir (which had 5 O among its neighbours)": [1.64, 1.64]}}, "dipole_of_the_free_adsorbate_debye": 0.0, "work_function_clean_and_covered_eV": [6.08, 4.86], "d_band_centre_of_the_clean_site_from_the_fermi_level_eV": {"Ir": -1.92}, "structure": {"about": "In Å, from the slab's nearest atom, with z along the outward normal.", "cell_ang": [[11.395, 0.0, 0.0], [-4.374, 10.522, 0.0], [0.0, 0.0, 30.0]], "adsorbate": ["Al -1.60 0.48 3.52", "C -2.65 1.73 2.41", "H -2.99 0.90 1.72", "H -1.90 2.47 2.11", "H -3.54 2.22 2.79", "C -1.97 -0.13 5.31", "H -2.23 -1.19 5.29", "H -2.80 0.40 5.78", "H -1.09 -0.03 5.96", "C -0.04 -0.01 2.41", "H 0.76 -0.65 2.78", "H -0.68 -0.64 1.72", "H 0.35 0.97 2.11"], "nearest_atoms_of_the_slab": ["Ir 0.00 0.00 0.00", "Ir -2.65 1.77 0.00", "O -4.35 -0.81 1.22", "O -1.73 -2.56 1.22", "O -2.00 -0.12 -0.08", "O 1.73 2.63 1.23", "O -0.89 4.38 1.23", "O -0.65 1.89 0.04", "O -4.65 1.65 -0.01", "O 0.65 -1.89 -0.01", "O -3.30 3.66 0.08", "O 1.99 0.13 0.08", "Ir -3.08 -1.74 0.04", "Ir 0.43 3.51 0.05", "Ir -5.71 0.01 0.05", "Ir -0.45 -3.50 0.05", "Ir -2.20 5.27 0.05", "Ir 3.06 1.76 0.05", "Ir 2.63 -1.75 -0.05", "Ir -5.28 3.52 -0.05", "O -4.40 -0.87 -1.18", "O -1.76 -2.62 -1.18", "O 0.09 0.15 -1.94", "O -2.55 1.91 -1.94"]}}, "as_the_other_functionals_relaxed_it": {"rev-vdW-DF2": {"lattice_longer_by_percent": 0.6, "binding": "2 of its C are each bonded to 1 Ir of the surface; 2 of its H are each bonded to 1 Ir of the surface.", "bond_from_its_C_to_Ir_ang": 2.42}, "vdW-DF2": {"lattice_longer_by_percent": 3.3, "binding": "Its H is near enough to the surface's Ir for a long or partial bond.", "distance_from_its_H_to_Ir_ang": 2.05}}, "orbital_levels_from_the_vacuum_eV": {"about": "An empty level within 1.2 eV of the vacuum is left out.", "r²SCAN+rVV10": {"free_adsorbate": {"highest_filled": -6.51}}}, "runs_below": "They are those on the slab with its adsorbate, and any that ran out of memory. The references' had like inputs, and are left out with their warnings. The first steps were stopped after six on purpose, which the DFT code can call a failure.", "run_times": ["relaxations with a learned potential, and not DFT (121 atoms): 23 s on one shared H100.", "search for poses with the learned potential PET-MAD-S 1.6.0 and D3 (121 atoms): 1,198 s on 16 vCPUs (Intel Xeon).", "r²SCAN+rVV10 first steps from several poses in the DFT code, 4 runs (121 atoms): 828 to 1,517 s each on 8 vCPUs (AMD EPYC, Intel Xeon).", "r²SCAN+rVV10 relaxation, 7 runs (121 atoms): 952 to 2,115 s each on 8 vCPUs (AMD EPYC, Intel Xeon).", "r²SCAN+rVV10 single point, 2 runs (121 atoms): 407 to 804 s each on 16 vCPUs (AMD EPYC).", "rev-vdW-DF2 relaxation, 2 runs (121 atoms): 284 to 747 s each on 8 vCPUs (AMD EPYC).", "rev-vdW-DF2 single point, 2 runs (121 atoms): 63 to 135 s each on 16 vCPUs (AMD EPYC, Intel Xeon).", "vdW-DF2 relaxation, 2 runs (121 atoms): 505 to 715 s each on 8 vCPUs (AMD EPYC).", "vdW-DF2 single point, 2 runs (121 atoms): 151 to 188 s each on 16 vCPUs (AMD EPYC, Intel Xeon).", "run in the DFT code that needed more memory: 50 s on 8 vCPUs (AMD EPYC)."]}